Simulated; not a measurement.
{"formula": "Sc2ZrPt3", "space_group": "Cmmm", "property": "plasma frequency and Fermi velocity", "method": {"name": "r²SCAN", "program": "The DFT code and BoltzTraP2 26.3.1", "known_error": "In our tests on 28 metals, its plasma frequencies missed the measured ones by 13% in the median and were mostly too high, most of all in the magnets Fe and FeSn, at 1.7 and 2.6 times the measured."}, "notes": ["BoltzTraP2 interpolated the bands from 318 irreducible k-points. The sums over the Fermi surface are at 300 K, without spin–orbit coupling. The plasma frequency is Drude's, unscreened. All electrons are taken to have one mean free path λ, which isn't calculated. Correlations that make electrons heavier are left out."], "structure": {"cell": {"a": 4.693, "b": 14.122, "c": 3.276}, "sites": [["Sc", "4i", 0, 0.3312, 0], ["Zr", "2a", 0, 0, 0], ["Pt", "2c", 0.5, 0, 0.5], ["Pt", "4j", 0, 0.165, 0.5]], "relaxed_in": "r²SCAN", "starting_structure": "a calculated one from the Alexandria database"}, "values": {"plasma_frequency_eV": 6.03, "rms_fermi_velocity_1e5_m_per_s": 5.88, "resistivity_times_mean_free_path_1e-16_ohm_m2": 8.36, "lowest_plasma_frequency_eV": 5.61, "highest_plasma_frequency_eV": 6.31, "resistivity_times_mean_free_path_along_best_axis_1e-16_ohm_m2": 7.65, "resistivity_times_mean_free_path_along_worst_axis_1e-16_ohm_m2": 9.79}, "ground_state": {"method": "r²SCAN", "program": "dft", "energy_above_hull_meV_per_atom": 90, "magnetic_order": "none"}, "notes_on_the_results": {"notes": ["The plasma frequency is 6.31 eV along c, 6.15 along a and 5.61 along b, with a root mean square of 6.03. On their own k-mesh, these sums have 0.73 states per eV and atom at the Fermi level.", "The resistivity times λ is 7.65 × 10⁻¹⁶ Ω m² along c, 7.95 along a and 9.79 along b, with a harmonic mean of 8.36."]}, "run_times": {"this_property": ["r²SCAN single point with band energies (6 atoms, 384 k-points, bands at 126 k-points): 11 s on 4 vCPUs (AMD EPYC).", "r²SCAN single point with band energies, 2 runs (6 atoms, 384 k-points): 9 s (bands at 320 k-points) and 13 s (bands at 318 k-points) on 16 vCPUs (AMD EPYC).", "BoltzTraP2, band interpolation and Boltzmann transport, 2 runs (6 atoms, 6 bands): 11 s (318 irreducible k-points) and 12 s (126 irreducible k-points) on 4 vCPUs (AMD EPYC).", "Together these used 8.1 vCPU-minutes."]}}